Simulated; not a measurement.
{"formula": "Y5Ir2Bi", "space_group": "I4/mcm", "property": "Bader charges", "method": {"name": "r²SCAN, with Bader's analysis of the density", "program": "our DFT code", "known_error": "In our tests on over 100 crystals, our DFT code's and VASP's mean charges of an element differed by 0.01 e in the median, and by about 0.3 e at most, in perchlorates, where our DFT code's match a calculation with all the electrons."}, "notes": ["Sites are numbered by element in the order of the structure's list, and are given only where an element's atoms differ by 0.05 e or more.", "A Bader charge is not an oxidation state: in a salt it's usually smaller, and in an alloy it also counts how the atoms share the space.", "Our own script averages the atoms' charges, and gives any maximum of the density on a bond between two like atoms of a non-metal or metalloid to those atoms.", "The values leave out spin–orbit coupling."], "caution": "Some of these results are doubtful; see the notes after them.", "structure": {"cell": {"a": 7.75, "c": 13.902}, "sites": [["Y", "4c", 0, 0, 0], ["Y", "16l", 0.157, 0.657, 0.131], ["Ir", "8h", 0.3592, 0.8592, 0], ["Bi", "4a", 0, 0, 0.25]], "relaxed_in": "r²SCAN", "starting_structure": "a calculated one from the Alexandria database"}, "values": {"mean_charges_e": null}, "ground_state": {"method": "r²SCAN", "program": "our DFT code", "energy_above_hull_meV_per_atom": 27, "magnetic_order": "ferromagnetic", "kind_of_order_is_decided_in_this_method": false}, "notes_on_the_results": {"notes": ["A run for this analysis departs from the ground state's: a moment differs by 0.39 μB. So one of the two isn't converged, or they are in different states. For that reason its figures, which follow, don't count as the crystal's values.", "Bader charges, in e, as each element's mean: Y +1.46, Ir −2.64 and Bi −2.04.", "Where an element's atoms differ, their charges by site are: Y1 +1.52 and Y2 +1.45.", "The atoms' regions have mean volumes, in Å³, of: Y 18.7, Ir 34.5 and Bi 46.3.", "The remaining notes are on the crystal's structure and ground state.", "The magnetic order is undecided, since the lowest states are too close to rank with confidence. DFT often gives a metal weak moments that the real one lacks, so this one's may not be real."]}, "run_times": {"this_property": ["Our DFT code, r²SCAN single point with Bader charges, 2 runs (16 atoms, 245 k-points, spin-polarised): 54 to 57 s each on 16 vCPUs (AMD EPYC)."]}}